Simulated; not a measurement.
{"molecule": "WH2Cl3", "what": "How trichlorodihydridotungsten ionises, takes up an electron and breaks into ions, in the gas", "formula": "H2Cl3W", "about": "Each species is calculated as one molecule in vacuum, in its lowest form found. Molecules are chosen to fill series, and some have never been made.", "series": ["The ions of MH2Cl3, in the gas", "The ions of WCl3X2, in the gas", "The ions of WHₙCl3, in the gas", "The ions of WH₅₋ₙClₙ, in the gas", "The ions of WH2Clₙ, in the gas", "Ions by the loss of H from MH2Cl3, in the gas", "Ions by the loss of X from WCl3X2, in the gas", "Ions by the loss of H from WH₅₋ₙClₙ, in the gas", "Ions by the loss of H from WH2Clₙ, in the gas", "Ions by the loss of Cl from MH2Cl3, in the gas", "Ions by the loss of Cl from WCl3X2, in the gas", "Ions by the loss of Cl from WHₙCl3, in the gas", "Ions by the loss of Cl from WH₅₋ₙClₙ, in the gas", "Ions by the loss of Cl from WH2Clₙ, in the gas"], "method": {"program": "PySCF 2.15.1, with density fitting. Our own code converges most of its orbitals, by direct minimisation, moves the atoms, and does some of its sums in a faster order.", "structures": "Relaxed in ωB97X-D3(BJ) and def2-TZVP (def2-SVP on C and H past 12 atoms), with core potentials beyond Kr, and with diffuse s and p functions for an anion. Differences of its forces gave the harmonic vibrations. Hirshfeld's charges and spins rest on spherical, spin-restricted Hartree–Fock atoms in their ground configurations, with fractional fillings.", "search": "A neutral's shapes, conformers and spins were searched with the learned potential OrbMol-v2, and then with DFT. Each ion was relaxed in its likely spins, first in def2-SVP, from the neutral's structure, from forms that the potential proposed and, with up to 8 atoms, from stretched and bent ones. It's the lowest form that any start reached, even if its bonds changed. Other isomers weren't searched for, and may lie lower.", "energies": "Differences of single points on those structures, with all electrons and scalar relativity (X2C), in x2c-TZVPPall with diffuse s, p and d functions (on H, x2c-TZVPall with a diffuse s). Each electronic state is the lowest found in ωB97X-D3(BJ), and the other methods start from it. Open shells are unrestricted, and so is a singlet where that was found to lower it. The main method is ωB97M-V, whose VV10 term is added after convergence, and B2GP-PLYP is a double hybrid. Each species has the spin that is lowest in ωB97M-V, unless all three other functionals put another lower. PBE0, and r²SCAN more so, tend to spread a hole or an extra electron too widely, which makes such ions too stable. An anion counts only if it holds its electron, in ωB97M-V and at its own structure, since the energy of one that doesn't depends on the basis.", "CCSD(T)": "On BHandHLYP's determinant of the same state, in x2c-QZVPPall with diffuse s to f functions (on H, x2c-TZVPPall with diffuse s and p). The empty orbitals are cut to the natural ones with fillings over about 10⁻⁴, and MP2 adds the rest. The valence is correlated, with the outer core of groups 1 to 12 and the filled d shell of groups 13 and 14. It isn't extrapolated to a complete basis.", "shared_terms": "Every method's value includes the same spin–orbit shift, from two-component X2C with Boettger's screening, in a split-valence basis, with 30% exact and 70% non-collinear Slater exchange, whose spin part is scaled where a transition metal's spin would otherwise change. In tests that scaling itself lowered a state by up to 0.14 eV (2% of an ionisation energy), and which states had it isn't recorded. The shift can also miss much of a degenerate level's lowering, which matters most in small radicals of heavy metals. Adiabatic values and thresholds are for 0 K, with the same unscaled zero-point energies. Vertical ones have none. An affinity is positive where the anion lies below the neutral.", "neutrals_whose_search_was_refined_in_PBE0-D3(BJ)_in_dft": ["WHCl3"]}, "checks_against_measurements": ["On 24 measured vertical ionisation energies of transition metals' compounds (d⁰ and d¹⁰ halides and oxides, metallocenes and two carbonyls), ωB97M-V is off by a mean of 0.22 eV (2.3%), which passes the limit of 5% that was set beforehand, as do its trends. It had no case like this one, so this counts as unchecked.", "On 23 measured adiabatic ionisation energies of transition metals' compounds (small oxides, carbonyls, Cp compounds and three monofluorides), ωB97M-V is off by a mean of 0.22 eV (2.9%), which passes the limit of 5% that was set beforehand, as do its trends. It had no case like this one, so this counts as unchecked.", "On 36 measured adiabatic electron affinities of transition metals' compounds (mostly oxides and carbonyls, with only two halides), ωB97M-V is off by a mean of 0.20 eV (9.8%), which passes the limit of 12% that was set beforehand, as do its trends. It had no case like this one, so this counts as unchecked.", "On 14 measured vertical detachment energies (two thirds of them of metal halides' closed-shell anions), ωB97M-V is off by a mean of 0.13 eV (2.7%), but that is too few to judge. It gave no value for 1 more. Its mean signed error is -2.0%, and its largest is 0.22 eV. Its differences between related molecules are 17% off, and 5 of the 5 that are clearly not zero have the right sign. The other methods' mean errors are PBE0-D3(BJ) 11.1% on 14, r²SCAN-D4 15.0% on 14, B2GP-PLYP-D3(BJ) 5.4% on 14, CCSD(T) 1.2% on 14.", "On 16 measured thresholds of dissociative ionisation (of halomethanes, three hydrides and three carbonyls), ωB97M-V is off by a mean of 0.25 eV (2.1%), which passes the limit of 3% that was set beforehand, as do its trends. It had no case like this one, so this counts as unchecked.", "Vertical affinities and the other thresholds have no check of their own."], "check_of_the_search": "120 of these molecules, of up to 25 atoms, were drawn at random and calculated again from other starts, with twice the search. Of 63 main-group ones, 59 kept their ionisation energies and adiabatic affinity within 0.05 eV (about 0.5% of an ionisation energy), and in 1 a value changed by over 0.2 eV or only one search found the ion. Of 57 with a transition metal, 54 kept their ionisation energies and adiabatic affinity within 0.05 eV (about 0.5% of an ionisation energy), and in none a value changed by over 0.2 eV or only one search found the ion.", "check_in_a_second_code": "Psi4 1.11 repeated ωB97M-V's single points for 56 small molecules drawn at random, from its own first guess and with no search for the electronic state. Of 99 adiabatic ionisation energies and affinities, 88 agree within 0.02 eV (about 0.2% of an ionisation energy, or 1% of an affinity), and 9 differ by over 0.1 eV. In 8 of those Psi4's total energies are the higher, as they would be if it stopped in a higher state. The median difference is 0.3 meV. ", "doubts": ["Some of these results are doubtful; see the notes after them."], "ionisation": {"vertical_ionisation_energy": {"eV": {"ωB97M-V": 8.55, "PBE0-D3(BJ)": 8.42, "r²SCAN-D4": 8.25, "B2GP-PLYP-D3(BJ)": 8.28, "CCSD(T)": 8.38}, "agreement": "They agree on its sign, and span 0.30 eV (4% of ωB97M-V's).", "of_which_eV": {"spin–orbit": 0.01}}, "adiabatic_ionisation_energy": {"eV": {"ωB97M-V": 8.33, "PBE0-D3(BJ)": 8.2, "r²SCAN-D4": 8.07, "B2GP-PLYP-D3(BJ)": 8.11, "CCSD(T)": 8.23}, "agreement": "They agree on its sign, and span 0.26 eV (3% of ωB97M-V's).", "of_which_eV": {"zero-point": 0.05, "spin–orbit": 0.0}}, "the_ion's_relaxation_from_the_neutral's_structure_in_ωB97M-V_eV": -0.25, "the_orbital_that_is_emptied_in_ωB97M-V": {"percent_on": {"W 5d": 73, "Cl 3p": 24}, "rms_radius_Å": 1.6, "without_that_electron_it_is_a": "singlet"}}, "attachment": {"vertical_electron_affinity": {"eV": {"ωB97M-V": 1.76, "PBE0-D3(BJ)": 1.69, "r²SCAN-D4": 1.6, "B2GP-PLYP-D3(BJ)": 1.6, "CCSD(T)": 1.68}, "agreement": "They agree on its sign, and span 0.16 eV (9% of ωB97M-V's).", "of_which_eV": {"spin–orbit": 0.17}}, "adiabatic_electron_affinity": {"eV": {"ωB97M-V": 2.38, "PBE0-D3(BJ)": 2.2, "r²SCAN-D4": 2.15, "B2GP-PLYP-D3(BJ)": 2.19, "CCSD(T)": 2.29}, "agreement": "They agree on its sign, and span 0.23 eV (10% of ωB97M-V's).", "of_which_eV": {"zero-point": 0.04, "spin–orbit": 0.01}}, "anion's_vertical_detachment_energy": {"eV": {"ωB97M-V": 3.27, "PBE0-D3(BJ)": 3.13, "r²SCAN-D4": 3.0, "B2GP-PLYP-D3(BJ)": 3.07, "CCSD(T)": 3.16}, "agreement": "They agree on its sign, and span 0.27 eV (8% of ωB97M-V's).", "of_which_eV": {"spin–orbit": -0.02}}, "the_ion's_relaxation_from_the_neutral's_structure_in_ωB97M-V_eV": -0.74, "the_extra_electron's_orbital_in_the_relaxed_anion_in_ωB97M-V": {"percent_on": {"W 5d": 76, "Cl 3p": 21}, "rms_radius_Å": 1.6, "without_that_electron_it_is_a": "doublet"}}, "breaking": {"a_threshold_is": "The least energy that an electron has to bring, for two parts at rest in their lowest forms. An ion can appear later than that, since no barrier or rate of breaking is calculated, and attachment happens only at the molecule's resonances, which aren't calculated either. A negative threshold means that the step gives out energy. To break a bond into neutrals or an ion pair, an electron usually has to excite the molecule first, which can take several eV more than the energy given. Only the breaks that are listed were calculated, and another, such as one within a ligand or the loss of H2 or HX, may need less.", "breaks": [{"parts": [{"species": "WHCl3", "name": "trichlorohydridotungsten", "spins": {"WHCl3": "triplet", "WHCl3⁺": "doublet", "WHCl3⁻": "quartet"}, "in_ωB97M-V_eV": {"adiabatic ionisation energy": 8.32, "adiabatic electron affinity": 1.94}}, {"species": "H", "name": "hydrogen atom", "spins": {"H": "doublet", "H⁺": "singlet", "H⁻": "singlet"}, "in_ωB97M-V_eV": {"adiabatic ionisation energy": 13.45, "adiabatic electron affinity": 0.76}}], "thresholds": [{"bond dissociation energy at 0 K": "WH2Cl3 → WHCl3 + H", "eV": {"ωB97M-V": 2.13, "PBE0-D3(BJ)": 2.13, "r²SCAN-D4": 2.22, "B2GP-PLYP-D3(BJ)": 2.16, "CCSD(T)": 2.2}, "agreement": "They agree on its sign, and span 0.09 eV (4% of ωB97M-V's).", "of_which_eV": {"zero-point": -0.22, "spin–orbit": -0.01}}, {"dissociative ionisation": "e⁻ + WH2Cl3 → WHCl3⁺ + H + 2 e⁻", "eV": {"ωB97M-V": 10.45, "PBE0-D3(BJ)": 10.34, "r²SCAN-D4": 10.31, "B2GP-PLYP-D3(BJ)": 10.27, "CCSD(T)": 10.43}, "agreement": "They agree on its sign, and span 0.18 eV (2% of ωB97M-V's).", "of_which_eV": {"zero-point": -0.2, "spin–orbit": -0.04}, "dissociation_energy_of_WH2Cl3⁺_into_these_in_ωB97M-V_eV": 2.11}, {"dissociative ionisation": "e⁻ + WH2Cl3 → WHCl3 + H⁺ + 2 e⁻", "eV": {"ωB97M-V": 15.58, "PBE0-D3(BJ)": 15.77, "r²SCAN-D4": 15.82, "B2GP-PLYP-D3(BJ)": 15.73, "CCSD(T)": 15.8}, "agreement": "They agree on its sign, and span 0.24 eV (2% of ωB97M-V's).", "of_which_eV": {"zero-point": -0.22, "spin–orbit": -0.01}, "dissociation_energy_of_WH2Cl3⁺_into_these_in_ωB97M-V_eV": 7.25}, {"dissociative attachment": "e⁻ + WH2Cl3 → WHCl3⁻ + H", "eV": {"ωB97M-V": 0.19, "PBE0-D3(BJ)": 0.31, "r²SCAN-D4": 0.49, "B2GP-PLYP-D3(BJ)": 0.38, "CCSD(T)": 0.3}, "agreement": "They agree on its sign, and span 0.30 eV (158% of ωB97M-V's).", "of_which_eV": {"zero-point": -0.26, "spin–orbit": -0.01}, "dissociation_energy_of_WH2Cl3⁻_into_these_in_ωB97M-V_eV": 2.57}, {"dissociative attachment": "e⁻ + WH2Cl3 → WHCl3 + H⁻", "eV": {"ωB97M-V": 1.36, "PBE0-D3(BJ)": 1.55, "r²SCAN-D4": 1.54, "B2GP-PLYP-D3(BJ)": 1.65, "CCSD(T)": 1.48}, "agreement": "They agree on its sign, and span 0.29 eV (21% of ωB97M-V's).", "of_which_eV": {"zero-point": -0.22, "spin–orbit": -0.01}, "dissociation_energy_of_WH2Cl3⁻_into_these_in_ωB97M-V_eV": 3.74}, {"ion pair": "e⁻ + WH2Cl3 → WHCl3⁺ + H⁻ + e⁻", "eV": {"ωB97M-V": 9.68, "PBE0-D3(BJ)": 9.76, "r²SCAN-D4": 9.63, "B2GP-PLYP-D3(BJ)": 9.76, "CCSD(T)": 9.71}, "agreement": "They agree on its sign, and span 0.13 eV (1% of ωB97M-V's).", "of_which_eV": {"zero-point": -0.2, "spin–orbit": -0.04}}]}, {"parts": [{"species": "WH2Cl2", "name": "dichlorodihydridotungsten", "spins": {"WH2Cl2": "triplet", "WH2Cl2⁺": "doublet", "WH2Cl2⁻": "quartet"}, "in_ωB97M-V_eV": {"adiabatic ionisation energy": 8.24, "adiabatic electron affinity": 1.82}}, {"species": "Cl", "name": "chlorine atom", "spins": {"Cl": "doublet", "Cl⁺": "triplet", "Cl⁻": "singlet"}, "in_ωB97M-V_eV": {"adiabatic ionisation energy": 12.99, "adiabatic electron affinity": 3.59}}], "thresholds": [{"bond dissociation energy at 0 K": "WH2Cl3 → WH2Cl2 + Cl", "eV": {"ωB97M-V": 3.48, "PBE0-D3(BJ)": 3.6, "r²SCAN-D4": 3.69, "B2GP-PLYP-D3(BJ)": 3.64, "CCSD(T)": 3.56}, "agreement": "They agree on its sign, and span 0.21 eV (6% of ωB97M-V's).", "of_which_eV": {"zero-point": -0.09, "spin–orbit": -0.04}}, {"dissociative ionisation": "e⁻ + WH2Cl3 → WH2Cl2⁺ + Cl + 2 e⁻", "eV": {"ωB97M-V": 11.72, "PBE0-D3(BJ)": 11.79, "r²SCAN-D4": 11.8, "B2GP-PLYP-D3(BJ)": 11.72, "CCSD(T)": 11.71}, "agreement": "They agree on its sign, and span 0.09 eV (1% of ωB97M-V's).", "of_which_eV": {"zero-point": -0.06, "spin–orbit": -0.05}, "dissociation_energy_of_WH2Cl3⁺_into_these_in_ωB97M-V_eV": 3.39}, {"dissociative ionisation": "e⁻ + WH2Cl3 → WH2Cl2 + Cl⁺ + 2 e⁻", "eV": {"ωB97M-V": 16.47, "PBE0-D3(BJ)": 16.58, "r²SCAN-D4": 16.72, "B2GP-PLYP-D3(BJ)": 16.53, "CCSD(T)": 16.46}, "agreement": "They agree on its sign, and span 0.26 eV (2% of ωB97M-V's).", "of_which_eV": {"zero-point": -0.09, "spin–orbit": -0.02}, "dissociation_energy_of_WH2Cl3⁺_into_these_in_ωB97M-V_eV": 8.14}, {"dissociative attachment": "e⁻ + WH2Cl3 → WH2Cl2⁻ + Cl", "eV": {"ωB97M-V": 1.67, "PBE0-D3(BJ)": 1.85, "r²SCAN-D4": 2.02, "B2GP-PLYP-D3(BJ)": 1.94, "CCSD(T)": 1.73}, "agreement": "They agree on its sign, and span 0.35 eV (21% of ωB97M-V's).", "of_which_eV": {"zero-point": -0.17, "spin–orbit": -0.02}, "dissociation_energy_of_WH2Cl3⁻_into_these_in_ωB97M-V_eV": 4.05}, {"dissociative attachment": "e⁻ + WH2Cl3 → WH2Cl2 + Cl⁻", "eV": {"ωB97M-V": -0.1, "PBE0-D3(BJ)": 0.08, "r²SCAN-D4": 0.12, "B2GP-PLYP-D3(BJ)": 0.13, "CCSD(T)": 0.04}, "agreement": "They disagree on its sign, and span 0.23 eV (230% of ωB97M-V's).", "of_which_eV": {"zero-point": -0.09, "spin–orbit": 0.0}, "dissociation_energy_of_WH2Cl3⁻_into_these_in_ωB97M-V_eV": 2.28}, {"ion pair": "e⁻ + WH2Cl3 → WH2Cl2⁺ + Cl⁻ + e⁻", "eV": {"ωB97M-V": 8.14, "PBE0-D3(BJ)": 8.27, "r²SCAN-D4": 8.23, "B2GP-PLYP-D3(BJ)": 8.21, "CCSD(T)": 8.18}, "agreement": "They agree on its sign, and span 0.13 eV (2% of ωB97M-V's).", "of_which_eV": {"zero-point": -0.06, "spin–orbit": -0.01}}]}], "notes": ["In ωB97M-V the lowest dissociative ionisation here is e⁻ + WH2Cl3 → WHCl3⁺ + H + 2 e⁻, at 10.45 eV. It's the lowest in the other methods too.", "In ωB97M-V the lowest dissociative attachment here is e⁻ + WH2Cl3 → WH2Cl2 + Cl⁻, at -0.10 eV. It's the lowest in the other methods too."]}, "structures": [{"species": "WH2Cl3", "spin": "doublet", "⟨S²⟩_in_ωB97M-V": 0.75, "starts_relaxed": {"by the learned potential": 16, "by DFT": 6}, "in_ωB97X-D3(BJ)": {"parts": [{"part": "W", "count": 1, "Hirshfeld_charge_e": 0.43, "Hirshfeld_spin": 0.8}, {"part": "H", "count": 2, "distances_Å": {"W–H": 1.662}, "Hirshfeld_charge_e": -0.05, "Hirshfeld_spin": 0.01}, {"part": "Cl", "count": 1, "distances_Å": {"W–Cl": 2.226}, "Hirshfeld_charge_e": -0.08, "Hirshfeld_spin": 0.1}, {"part": "Cl", "count": 2, "distances_Å": {"W–Cl": 2.259}, "Hirshfeld_charge_e": -0.13, "Hirshfeld_spin": 0.04}], "angles_degrees": {"Cl–W–Cl": [110, 115], "Cl–W–H": [80, 103, 129], "H–W–H": [58]}, "zero_point_energy_eV": 0.503, "harmonic_wavenumbers_cm⁻¹": "92i 93 102 113 411 429 436 545 636 1061 2129 2154", "atoms_Å": "W 0.000 0.000 0.000; H -0.821 -0.797 -1.205; H -1.235 -1.059 0.340; Cl 1.821 -1.248 0.284; Cl 0.135 1.543 -1.645; Cl -0.823 0.952 1.876"}}, {"species": "WH2Cl3⁺", "spin": "singlet", "spins_relaxed": ["singlet", "triplet"], "electronic_energies_of_other_low_spins_over_this_one_eV": {"triplet": {"ωB97M-V": 0.31, "PBE0-D3(BJ)": 0.4, "r²SCAN-D4": 0.54, "B2GP-PLYP-D3(BJ)": 0.52}}, "starts_relaxed": {"by the learned potential": 44, "by DFT": 18}, "in_ωB97X-D3(BJ)": {"parts": [{"part": "W", "count": 1, "Hirshfeld_charge_e": 0.67}, {"part": "H", "count": 2, "distances_Å": {"W–H": 1.661}, "Hirshfeld_charge_e": 0.01}, {"part": "Cl", "count": 1, "distances_Å": {"W–Cl": 2.151}, "Hirshfeld_charge_e": 0.15}, {"part": "Cl", "count": 2, "distances_Å": {"W–Cl": 2.19}, "Hirshfeld_charge_e": 0.08}], "angles_degrees": {"Cl–W–Cl": [103, 119], "Cl–W–H": [80, 103, 104, 127], "H–W–H": [59]}, "zero_point_energy_eV": 0.549, "harmonic_wavenumbers_cm⁻¹": "47 116 143 304 476 498 546 620 711 1044 2163 2185", "atoms_Å": "W 0.000 0.000 0.000; H -0.771 -0.747 -1.268; H -1.258 -1.051 0.267; Cl 1.758 -1.204 0.294; Cl 0.053 1.624 -1.469; Cl -0.931 0.946 1.745"}}, {"species": "WH2Cl3⁻", "spin": "triplet", "⟨S²⟩_in_ωB97M-V": 2.01, "spins_relaxed": ["singlet", "triplet"], "electronic_energies_of_other_low_spins_over_this_one_eV": {"singlet": {"ωB97M-V": 0.31, "PBE0-D3(BJ)": 0.31, "r²SCAN-D4": 0.33, "B2GP-PLYP-D3(BJ)": 0.3, "note": "This is a mixture of spins (⟨S²⟩ is 0.99 in ωB97M-V), so the pure singlet's gap may differ much. It's probably about twice as large."}}, "starts_relaxed": {"by the learned potential": 44, "by DFT": 19}, "in_ωB97X-D3(BJ)": {"parts": [{"part": "W", "count": 1, "Hirshfeld_charge_e": 0.22, "Hirshfeld_spin": 1.66}, {"part": "H", "count": 1, "distances_Å": {"W–H": 1.693}, "Hirshfeld_charge_e": -0.12, "Hirshfeld_spin": 0.02}, {"part": "H", "count": 1, "distances_Å": {"W–H": 1.73}, "Hirshfeld_charge_e": -0.17, "Hirshfeld_spin": 0.03}, {"part": "Cl", "count": 2, "distances_Å": {"W–Cl": 2.315}, "Hirshfeld_charge_e": -0.27, "Hirshfeld_spin": 0.1}, {"part": "Cl", "count": 1, "distances_Å": {"W–Cl": 2.425}, "Hirshfeld_charge_e": -0.38, "Hirshfeld_spin": 0.1}], "angles_degrees": {"Cl–W–Cl": [99, 100, 130], "Cl–W–H": [85, 86, 92, 112, 113, 168], "H–W–H": [76]}, "zero_point_energy_eV": 0.459, "harmonic_wavenumbers_cm⁻¹": "60 64 100 290 337 354 392 458 700 728 1883 2031", "atoms_Å": "W 0.000 0.000 0.000; H -1.299 -0.566 -0.927; H -0.686 -1.251 0.977; Cl 1.856 -1.376 -0.142; Cl 0.584 1.646 -1.683; Cl -0.655 1.433 1.698"}}], "notes_on_the_results": {"doubts": ["WH2Cl3 keeps 1 imaginary mode, of up to 92i cm⁻¹, which pushing the atoms that way didn't remove."]}, "run_times": ["search over shapes, conformers and spins, with the learned potential OrbMol-v2, 2 runs (5 to 6 atoms): 14 to 17 s each on 4 vCPUs (AMD EPYC, Intel Xeon).", "ωB97X-D3(BJ) relaxations of a neutral species, with its vibrations, and its single points in four functionals and with spin–orbit coupling, and its ions at that structure, its Hartree–Fock orbitals and its dipole in small fields, in PySCF, 5 runs (1 to 6 atoms): 6 to 1,387 s each on 4 vCPUs (AMD EPYC).", "CCSD(T) in a quadruple-zeta basis, in PySCF, 12 runs (5 to 6 atoms): 175 to 1,672 s each on 16 vCPUs (AMD EPYC, Intel Xeon).", "search over the ions' shapes, conformers and spins, with the learned potential OrbMol-v2, 3 runs (5 to 6 atoms): 25 to 42 s each on 4 vCPUs (AMD EPYC).", "ωB97X-D3(BJ) relaxations of a cation, with its vibrations, and its single points in four functionals and with spin–orbit coupling, in PySCF, 5 runs (1 to 6 atoms): 4 to 1,670 s each on 4 vCPUs (AMD EPYC).", "ωB97X-D3(BJ) relaxations of an anion, with its vibrations, and its single points in four functionals and with spin–orbit coupling, in PySCF, 5 runs (1 to 6 atoms): 4 to 3,156 s each on 4 vCPUs (AMD EPYC, Intel Xeon).", "CCSD(T) in a quadruple-zeta basis, in PySCF, 6 runs (1 atoms): 4 to 10 s each on 4 vCPUs (AMD EPYC).", "CCSD(T) in a quadruple-zeta basis, in PySCF, 6 runs (5 atoms): 263 to 613 s each on 8 vCPUs (AMD EPYC)."]}